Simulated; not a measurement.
{"formula": "TaV(PO4)3", "space_group": "R3c", "property": "surface energy and band edges", "of": {"face": "(1 0 -1 1)", "terminations": ["2 O, with TaO at 0.53 Å, 2 O at 1.04 Å, P at 1.23 Å and 2 O at 1.49 Å beneath it as cut", "P, with O at 0.26 Å beneath it as cut"]}, "method": {"name": "r²SCAN+U (U = 1 eV on V) on a slab", "program": "dft"}, "notes": ["The slab's two sides differ, so its energy and stress are their means, and any pair of numbers is in the order of the terminations.", "In the slab's middle, the orbitals that have a U started from the crystal's own filling. Near its faces they went on from a thinner slab's, which had started from that too. The free atoms were slightly shaken. The outer ions' other fillings weren't searched, and one may lie lower.", "The slab is bare and stoichiometric. A learned potential (PET-OMat) chose its cut and starting positions, from which r²SCAN+U relaxed it, with its middle held.", "The values leave out spin–orbit coupling.", "The remaining notes are on the crystal's structure and ground state.", "r²SCAN+U can choose the wrong magnetic order, or give one to a crystal that really has none.", "A U can give moments to a compound with one d electron that really has none, as it does the metal SrVO₃, and VO₂, whose ions really pair."], "caution": "Some of these results are doubtful; see the notes after them.", "values": {"mean_surface_energy_J_per_m2": null, "ionisation_energy_eV": null, "electron_affinity_eV": null}, "structure": {"cell": {"a": 8.6, "c": 21.62}, "sites": [["Ta", "6a", 0, 0, -0.0014], ["V", "6a", 0, 0, 0.2181], ["P", "18b", 0.0561, 0.3777, 0.2775], ["O", "18b", 0.0201, 0.1931, 0.5531], ["O", "18b", 0.0357, 0.1933, 0.27], ["O", "18b", 0.1565, 0.4661, 0.6166], ["O", "18b", 0.1657, 0.467, 0.335]], "relaxed_in": "r²SCAN+U (U = 1 eV on V)", "starting_structure": "a guess, made by putting other elements into another crystal's structure, and relaxing or resizing it with learned potentials", "slab": {"atoms": 102, "thickness_A": 21.1, "surface_cell": {"a": 8.6, "b": 8.75, "gamma": 119.4}}}, "ground_state": {"method": "r²SCAN+U", "program": "dft", "energy_above_hull_meV_per_atom": 0, "magnetic_order": "ferromagnetic", "kind_of_order_is_decided_in_this_method": false}, "notes_on_the_results": {"notes": ["The slab, or the cell that it's set against, may not have kept the crystal's state of spins and orbitals, since the slab has under a quarter of that cell's gap. So its figures are unreliable, and none is given as a value.", "The cut breaks 3.1 P–O (1.51 to 1.54 Å), 3.1 Ta–O (1.94 to 1.97 Å) and 3.1 V–O (1.90 to 1.93 Å) bonds per nm², for the two new faces together.", "The remaining notes are on the crystal's structure and ground state.", "The magnetic order is undecided, since the lowest states are too close to rank with confidence.", "The gap depends on the order: in r²SCAN+U and on the same k-points, another state, with opposed spins and no net moment, has a gap that is 0.15 eV wider."], "on_the_method": {"known_error": "None applies, since it gives no value."}}, "run_times": {"this_property": ["The learned potential PET-OMat, first guess at the structure, which DFT may not use (34 atoms): 15 s on 4 vCPUs (AMD EPYC).", "The learned potential PET-OMat, screening and relaxations of candidate slabs, 7 runs: from 7 s (at most 96 atoms) to 23 min (at most 200 atoms, 10 faces) on 16 vCPUs, summing to 42 min.", "r²SCAN+U single point, 19 runs (spin-polarised): from 20 s (34 atoms, 36 k-points) to 45 min (102 atoms, 49 k-points, cell with vacuum) on 16 vCPUs, summing to 2.7 h.", "r²SCAN+U single point, 2 runs (spin-polarised, cell with vacuum): 40 min (170 atoms, 35 k-points) and 55 min (102 atoms, 49 k-points) on 32 vCPUs (Intel Xeon).", "r²SCAN+U relaxation in a fixed cell, 9 runs (spin-polarised): from 82 s (34 atoms, 36 k-points, 9 steps) to 12 min (102 atoms, 4 k-points, cell with vacuum, 14 steps) on 16 vCPUs, summing to 50 min.", "r²SCAN+U single point with band energies (102 atoms, 16 k-points, bands at 20 k-points, spin-polarised, cell with vacuum): 9.6 min on 16 vCPUs (Intel Xeon).", "r²SCAN+U single point with band energies (34 atoms, 16 k-points, bands at 1 k-point, spin-polarised): 32 s on 4 vCPUs (Intel Xeon).", "HSE06 single point (34 atoms, 16 k-points, spin-polarised): 31 s on 16 vCPUs (AMD EPYC).", "Together these used 122 vCPU-hours.", "These runs were for 5 cuts of its faces together."]}}